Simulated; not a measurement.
{"formula": "Ce3Ni2Sn7", "space_group": "Cmmm", "property": "a calculation that gave no result", "of": {"calculation": "a slab", "settings": {"faces": 3, "most_electrons": 2100, "hybrid_electrons": 1200, "states": true, "thickness": 12, "hybrid": false}, "face": "(1 5 1)"}, "method": {"name": "a slab, for the crystal as relaxed in r²SCAN", "program": "dft"}, "notes": ["The remaining notes are on the crystal's structure and ground state.", "r²SCAN leaves the 4f electron of trivalent Ce at the Fermi level, which can make an insulator a metal. A partly filled 4f shell has several states in r²SCAN, and a calculation can end in one that is up to 0.1 eV per atom above the lowest.", "r²SCAN can give a metal moments that are too large, or that the real one lacks, and can choose the wrong order."], "caution": "Some of these results are doubtful; see the notes after them.", "structure": {"cell": {"a": 4.601, "b": 27.496, "c": 4.581}, "sites": [["Ce", "2a", 0, 0, 0], ["Ce", "4j", 0, 0.3153, 0.5], ["Ni", "4i", 0, 0.1279, 0], ["Sn", "2c", 0.5, 0, 0.5], ["Sn", "4i", 0, 0.2184, 0], ["Sn", "4i", 0, 0.4105, 0], ["Sn", "4j", 0, 0.089, 0.5]], "relaxed_in": "r²SCAN", "starting_structure": "a measured one from the Crystallography Open Database"}, "ground_state": {"method": "r²SCAN", "program": "dft", "energy_above_hull_meV_per_atom": 0, "magnetic_order": "ferrimagnetic", "kind_of_order_is_decided_in_this_method": false}, "notes_on_the_results": {"notes": ["Those differ slightly, which adds to the error of any difference between the runs, and can by itself fail a check.", "The slab of (1 5 1) gave no values. A run needed more time or memory than it was given.", "The remaining notes are on the crystal's structure and ground state.", "The magnetic order is undecided, since the lowest states are too close to rank with confidence.", "A further run with spin–orbit coupling ended with markedly other moments than the ground state's, which may or may not be the coupling's doing."]}, "run_times": {"this_calculation": ["The learned potential PET-OMat, first guess at the structure, which DFT may not use (12 atoms): 8 s on 4 vCPUs (Intel Xeon).", "The learned potential PET-OMat, screening and relaxations of candidate slabs, 3 runs (at most 96 atoms): from 27 s (1 face) to 6.4 min (15 faces) on 16 vCPUs, summing to 7.3 min.", "r²SCAN relaxation in a fixed cell, with its SCF unconverged, 3 runs (spin-polarised, cell with vacuum): from 5.4 min (12 atoms, 64 k-points) to 4.6 h (48 atoms, 18 k-points) on 16 vCPUs, summing to 6.4 h.", "r²SCAN relaxation in a fixed cell, out of memory (48 atoms, 18 k-points, spin-polarised, cell with vacuum): 3 s on 32 vCPUs (Intel Xeon).", "r²SCAN relaxation in a fixed cell (12 atoms, 64 k-points, spin-polarised, cell with vacuum, 3 steps): 19 min on 16 vCPUs (AMD EPYC).", "r²SCAN single point, 3 runs (12 atoms, spin-polarised): from 9.9 min (720 k-points) to 23 min (144 k-points, cell with vacuum) on 16 vCPUs (AMD EPYC), summing to 43 min.", "r²SCAN relaxation in a fixed cell (36 atoms, 24 k-points, spin-polarised, cell with vacuum, 7 steps): 12 min on 16 vCPUs (AMD EPYC).", "r²SCAN single point (36 atoms, 48 k-points, spin-polarised, cell with vacuum): 13 min on 16 vCPUs (AMD EPYC).", "Together these used 128 vCPU-hours."]}}